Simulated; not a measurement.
{"formula": "SrCa2Zn4", "space_group": "Immm", "property": "relaxed structure and formation energy", "method": {"name": "r²SCAN", "program": "dft", "known_error": "On alloys and other crystals with few anions or none in our tests, it missed measured formation enthalpies by 0.05 eV per atom and volumes by 1.5% on average. Its competing phases and elements may have used one too. Put on one zero, their energies agreed within 0.13 meV per atom in nine of ten, but about one magnetic run in fifty ended in another state."}, "notes": ["The hull is built from a list of measured and predicted phases of these elements, in the same method. Most of those were relaxed by a learned potential and then loosely by DFT, which in a few left the potential's cell as it was.", "The states at the Fermi level are averaged over about 0.1 eV.", "A label such as Zn1 counts that element's sites, in the structure's order.", "The formation energy is relative to fcc Sr (ferromagnetic in r²SCAN, unlike the real metal; the moments lower that metal by about 8 meV per Sr atom), fcc Ca and hcp Zn.", "Our list of phases has no other structure of this formula, so none was compared."], "values": {"formation_energy_eV_per_atom": -0.244, "energy_above_hull_meV_per_atom": 28, "cohesive_energy_eV_per_atom": 1.94, "band_gap_eV": 0.0, "states_at_fermi_level_per_eV_per_atom": 0.84, "unenhanced_sommerfeld_coefficient_mJ_per_K2_per_mol_of_atoms": 1.97, "density_g_per_cm3": 3.96, "volume_Å3_per_atom": 25.75, "magnetic_order": "none", "dimensions_of_bonding": 3, "is_polar": false, "nearest_neighbours_Å": {"Zn–Zn": 2.59, "Ca–Zn": 3.11, "Sr–Zn": 3.34}, "neighbours": {"Sr": "12 Zn (8 at 3.34 and 4 at 3.37 Å)", "Ca": "7 Zn (2 at 3.11, 4 at 3.22 and 1 at 3.32 Å) and 4 Ca at 3.89 Å", "Zn1": "3 Zn (1 at 2.59 and 2 at 2.60 Å), 2 Ca at 3.11 Å and 4 Sr at 3.34 Å", "Zn2": "2 Zn at 2.60 Å (119° apart), 5 Ca (4 at 3.22 and 1 at 3.32 Å) and 2 Sr at 3.37 Å"}, "lowest_mixture_of_other_formulas": [{"formula": "CaZn2", "space_group": "Imma", "share_of_atoms": 0.857, "formation_energy_eV_per_atom": -0.318, "structure_is_from": "the Materials Project"}, {"formula": "Sr", "share_of_atoms": 0.143}], "energy_above_that_mixture_meV_per_atom": 28}, "structure": {"cell": {"a": 4.232, "b": 4.474, "c": 19.035}, "sites": [["Sr", "2a", 0, 0, 0], ["Ca", "4j", 0.5, 0, 0.3124], ["Zn", "4i", 0, 0, 0.432], ["Zn", "4j", 0.5, 0, 0.1378]], "relaxed_in": "r²SCAN", "before_relaxation": {"source": "a calculated one from the Alexandria database", "space_group": "Immm", "cell": {"a": 4.143, "b": 4.536, "c": 19.454}, "sites": [["Sr", "2a", 0, 0, 0], ["Ca", "4j", 0.5, 0, 0.3109], ["Zn", "4i", 0, 0, 0.4318], ["Zn", "4j", 0.5, 0, 0.1401]]}}, "notes_on_the_results": {"notes": ["DFT reaches this structure both by itself and after a learned potential has taken the relaxation's first steps. No distortion of lower symmetry was looked for, except any that an order of spins or orbitals brings, so the crystal may be unstable against one.", "No lower state came from starting with parallel spins."]}, "run_times": {"relaxation_and_ground_state": ["The learned potential PET-MAD, first guess at the structure, which DFT may not use (7 atoms): 15 s on 4 vCPUs (AMD EPYC).", "r²SCAN single point, 6 runs (7 atoms): from 12 s (240 k-points, light settings) to 24 s (512 k-points) on 4 vCPUs (AMD EPYC), summing to 1.8 min.", "r²SCAN relaxation (7 atoms, 200 k-points, 6 steps): 13 s on 16 vCPUs (AMD EPYC).", "r²SCAN relaxation (7 atoms, 80 k-points, 4 steps): 13 s on 4 vCPUs (AMD EPYC).", "r²SCAN single point with band energies (7 atoms, 243 k-points, bands at 239 k-points): 7 s on 16 vCPUs (AMD EPYC).", "Together these used 15 vCPU-minutes."]}}